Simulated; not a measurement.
{"formula": "MnNbSe4", "space_group": "P2/m", "property": "magnetic ground state among collinear orders", "method": {"name": "r²SCAN+rVV10", "program": "dft", "known_error": "On metals of V to Ni other than oxides and halides in our tests, it told rightly whether a magnet has a net moment or is an antiferromagnet in 82 of 96, made strong magnets' net moments 14% too large on average, and gave moments to 13 of 22 that have no magnetic order. Its competing phases and elements may have used any of our builds. Put on one zero, their energies agreed within 0.13 meV per atom in nine of ten, but about one magnetic run in fifty ended in another state."}, "notes": ["The moments are spins alone, and a site's is that within a sphere whose radius is about 0.4 of its atom's shortest bond.", "A label such as Se1 counts that element's sites, in the structure's order.", "The polarisation is averaged over about 0.1 eV.", "Moments that are too large can reverse the polarisation's sign, as they do in iron.", "In our tests, without rVV10, r²SCAN made most magnetic metals' net moments too large, a few by over half. A weak moment can be several times too large, and even a large one may not be real.", "Without a U, r²SCAN+rVV10 can turn an insulating sulfide or selenide with moments into a metal, as r²SCAN did GaV₄S₈ in our tests, though most such metals had no gap in HSE06 either."], "caution": "Some of these results are doubtful; see the notes after them.", "structure": {"cell": {"a": 6.24, "b": 3.568, "c": 6.025, "beta": 90.11}, "sites": [["Mn", "1a", 0, 0, 0], ["Nb", "1e", 0.5, 0.5, 0], ["Se", "2m", 0.3264, 0, 0.7426], ["Se", "2n", 0.1639, 0.5, 0.2448]], "relaxed_in": "r²SCAN+rVV10", "starting_structure": "a calculated one from the Alexandria database"}, "values": {"magnetic_order": "ferromagnetic", "kind_of_order_is_decided_in_this_method": true, "net_moment_μB_per_formula_unit": 3.92, "magnetisation_T": 0.34, "site_moments_μB": {"Mn": 3.63, "Nb": 0.38, "Se1": -0.08, "Se2": -0.09}, "spin_polarisation_at_fermi_level_percent": 64, "list_of_orders": [{"order": "parallel spins", "energy_meV_per_magnetic_atom": 0}, {"order": "spins opposed in none of the Mn–Mn pairs at 3.56 Å, all at 6.03 Å and none at 6.24 Å", "energy_meV_per_magnetic_atom": 12.4}, {"order": "spins opposed in all of the Mn–Mn pairs at 3.56 Å, all at 6.03 Å and all at 6.24 Å (no moment on Nb)", "energy_meV_per_magnetic_atom": 43}, {"order": "spins opposed in all of the Mn–Mn pairs at 3.56 Å, half at 6.03 Å and all at 6.24 Å (no moment on Nb)", "energy_meV_per_magnetic_atom": 44}]}, "ground_state": {"method": "r²SCAN+rVV10", "program": "dft", "energy_above_hull_meV_per_atom": 58}, "notes_on_the_results": {"notes": ["By their coarse meshes of k-points, the list's energies can be several meV off.", "This is the lowest state found from 15 collinear starts. The list's distances and energies, per Mn, are from rougher runs with fewer k-points, on the structure relaxed from parallel spins. With the two compared states relaxed and with the full k-points, the best other state lies 14.4 meV per Mn higher. The list leaves out further states, from +57 up."]}}